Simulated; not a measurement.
{"material": "amorphous Hf₆₂La₃₈ oxide", "nominal_atomic_percent": {"Hf": 22.06, "La": 13.52, "O": 64.41}, "how_its_cells_were_made": "The learned potential PET-MAD-S 1.6 cooled 6 melts of about 103 atoms (starting temperature 4300 to 4500 K) at 96 to 99 K/ps, with its pressure corrected to DFT's, to 45% of their starting temperature, and then to 300 K in a few ps. VASP, in r²SCAN+rVV10 without spin, then relaxed each glass's atoms and volume at 0 K. Springs kept the hot anions from pairing. So fast a quench leaves more disorder than a real glass has, and the composition may really crystallise or unmix.", "cell": "Number 1 of 6. One cell's values scatter about the glass's.", "atoms_in_the_cell": {"Hf": 22, "La": 14, "O": 65}, "structure": {"method": "A learned potential's quench, last relaxed in r²SCAN+rVV10 by our DFT code.", "cubic_cell_side_angstrom": 11.231, "positions_angstrom": {"Hf": [[10.99, 9.34, 2.56], [6.27, 4.45, 7.74], [8.45, 8.95, 4.24], [10.9, 9.09, 8.76], [1.16, 3.48, 8.01], [2.31, 9.03, 5.73], [1.9, 6.93, 3.37], [5.39, 3.69, 0.24], [2.56, 1.03, 6.6], [2.49, 3.31, 1.25], [3.13, 9.12, 8.75], [5.67, 7.4, 10.11], [10.34, 3.73, 0.07], [2.73, 5.99, 6.73], [5.6, 10.19, 3.98], [8.36, 9.59, 0.4], [0.79, 3.76, 4.65], [5.75, 1.05, 1.85], [9.24, 3.41, 5.87], [6.85, 1.31, 5.86], [7.63, 4.26, 3.24], [8.72, 6.18, 9.75]], "La": [[3.28, 9.21, 0.83], [9.87, 6.23, 2.3], [0.28, 0.28, 10.92], [9.29, 1.35, 2.52], [4.55, 1.17, 9.29], [4.33, 3.69, 4.45], [5.38, 6.57, 2.17], [7.41, 9.7, 8.0], [8.1, 1.8, 9.5], [10.52, 0.1, 6.25], [2.3, 0.64, 3.13], [10.08, 6.72, 6.19], [5.64, 7.25, 5.72], [1.37, 6.56, 10.78]], "O": [[1.34, 9.16, 7.51], [8.19, 4.48, 7.17], [10.0, 9.21, 10.53], [3.6, 7.52, 10.03], [7.58, 5.76, 1.99], [5.85, 2.96, 6.36], [9.12, 4.97, 4.52], [6.43, 0.6, 7.75], [1.69, 8.9, 3.75], [7.3, 10.93, 1.95], [3.61, 3.18, 10.79], [9.72, 9.23, 7.06], [3.48, 10.78, 7.51], [2.99, 7.0, 1.69], [1.37, 7.11, 5.67], [7.95, 2.53, 4.49], [1.07, 1.86, 1.26], [0.18, 3.06, 9.62], [7.77, 7.82, 10.53], [3.87, 1.77, 1.84], [4.23, 4.4, 1.87], [5.87, 1.0, 4.03], [1.39, 8.85, 9.99], [0.75, 1.94, 6.72], [4.45, 10.58, 2.41], [5.43, 8.82, 8.61], [3.46, 10.57, 10.2], [7.92, 7.7, 5.76], [9.6, 1.8, 0.07], [4.25, 9.38, 5.09], [10.8, 11.1, 8.68], [10.62, 2.32, 4.47], [6.01, 1.6, 11.16], [7.75, 10.76, 10.09], [1.02, 4.57, 0.69], [0.57, 5.44, 3.66], [10.98, 4.33, 6.5], [3.51, 7.85, 7.04], [6.84, 6.24, 8.66], [5.67, 5.62, 11.1], [2.33, 4.14, 5.92], [5.54, 8.39, 0.61], [6.16, 5.19, 4.23], [6.03, 3.35, 9.33], [10.22, 7.93, 4.2], [2.15, 3.16, 3.35], [1.53, 10.93, 5.41], [0.47, 7.6, 1.78], [1.79, 5.43, 8.39], [8.72, 1.64, 6.83], [9.9, 10.53, 3.99], [9.97, 10.7, 1.32], [1.29, 10.36, 1.62], [8.72, 4.13, 10.08], [7.29, 10.45, 5.35], [6.49, 8.43, 3.64], [2.86, 2.36, 8.14], [10.17, 5.9, 11.16], [8.94, 8.54, 2.19], [9.49, 3.74, 1.97], [10.11, 7.01, 8.61], [6.54, 2.95, 2.05], [3.53, 1.54, 5.05], [4.69, 5.39, 6.88], [3.6, 6.38, 4.42]]}}, "density": {"method": "The volume that VASP's r²SCAN+rVV10 gave after the learned potential's quench.", "known_error": "It was 4% from the measured density (root mean square) in 45 oxide glasses and dense films.", "g_per_cm3": 8.1}, "thermal_conductivity": {"method": "Calculated by the harmonic theory of Allen and Feldman, in r²SCAN+rVV10 without spin, by our plane-wave PAW DFT code. That relaxed the cell's atoms again at its volume, to 0.003 eV/Å, and found its force constants by perturbation theory, at 500 eV and Γ. They were interpolated to 4×4×4 wavevectors, with the long-ranged forces of the Born charges. A mode's diffusivity sums its couplings to the others by the heat flux, and we gave that sum's delta function a Gaussian's standard deviation of 0.96 meV, which is four spacings of the lower half of the modes. The modes have Bose–Einstein statistics, and the structure is frozen at every temperature. Anharmonicity, the long free paths of sound waves, any electrons' heat and a film's interfaces are left out.", "known_error": "It usually reads low, and it failed its check on films. For about 55 bulk oxide glasses at room temperature, it gave a median 0.8 of the measured value, and 0.65 to 1.1 for eight in ten. About a quarter of those were measured as diffusivities, which we multiplied by our own heat capacities. For 19 oxide and nitride films the median was 0.8 too, but that range was 0.5 to 1.6, and it predicted the changes between one laboratory's films no better than assuming none. In–Zn and In–Ga–Zn oxides read 0.45 to 0.75, and no oxide of Hf or Zr could be checked. Other temperatures are nearly unchecked, and the cold values can be much lower still, as Si₃N₄'s was at 100 K.", "cautions": ["Some of these results are doubtful; see the notes after them."], "at_300_k_w_per_m_k": 0.801, "along_x_y_and_z_at_300_k_w_per_m_k": [0.831, 0.805, 0.767], "by_temperature_w_per_m_k": {"100 K": 0.433, "150 K": 0.577, "200 K": 0.68, "250 K": 0.751, "300 K": 0.801, "400 K": 0.862, "500 K": 0.894, "600 K": 0.914}, "notes_on_the_results": {"cautions": ["In this cell, some interpolated modes away from Γ are imaginary, and are left out."]}}, "dielectric_response": {"method": "Perturbation theory in r²SCAN+rVV10 by our DFT code, on a shifted 2×2×2 mesh, with the ions' part from the harmonic modes at Γ. One soft mode can dominate that part in a cell.", "known_error": "These weren't themselves checked against measurements. In 356 oxide cells both constants were a median 2% above those of a method in VASP, whose static constant erred by about 25% against measured oxides. That one was 1.6 to 1.8 times too high for five of nine films with much La or Zr, and only 0.4 to 0.6 of the four highest measured constants, those of Nb₂O₅, SrTa₂O₆, LaLuO₃ and a bismuth borate.", "electronic_dielectric_constant": 4.3, "static_dielectric_constant": 24.2, "mean_born_charges_e": {"Hf": 4.83, "La": 4.24, "O": -2.55}}, "run_times": ["r²SCAN+rVV10 relaxation, perturbation theory with a field and Allen–Feldman sums in our DFT code (101 atoms): 910 s on 16 vCPUs (AMD EPYC)."]}